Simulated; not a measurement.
{"series": "A free film of a compound in the phase tetragonal (P4₂/nmc) with (110) faces, 6 layers of cations thick, in a 2×1 cell, at its crystal's own lattice, bare", "what_changes": "the compound", "about": "These values are gathered from the members' own records, and the series may have further members that aren't given here. A pair of members is compared in the methods that have both. The methods disagree on it if two put it in opposite orders, each by more than any stated margin, and it's otherwise too close to tell if one is within that margin. Signs are counted likewise. A percentage is null where the mean size is within the margin. Agreement between methods doesn't show that they're right.", "quantities": [{"quantity": "the mean surface energy of its two faces, in J/m²", "methods_and_checks": ["Single points, in VASP unless another code is named, on r²SCAN+rVV10 structures that the learned potential PET-MAD searched, at 0 K with static nuclei. One-shot HSE06 is HSE06's energy and levels on r²SCAN+rVV10's orbitals, without self-consistency. r²SCAN+rVV10's bare surface energies, as means over Wulff shapes, against 17 measured on oxides, nearly all by calorimetry on powders: 28% off on average (our mark is 25%), and 7 are too large in size; the changes between them are 79% off (mark 50%), and 37 of 49 go the right way. This missed our marks. The measurements disagree too: monoclinic ZrO2 has 3.45 J/m² by its heat of solution (Radha et al., 2009), and 1.93 by that of adsorbing water (Drazin and Castro, 2015). r²SCAN+rVV10's shifts of the outer atoms, against 18 from diffraction on TiO2, Al2O3, MgO and ZnO: 64% off on average (our mark is 40%), and 12 are too large in size; 16 of 18 have the right sign. This missed our marks. A search with twice the effort, from another seed, found a lower form, by over 0.02 J/m², in 0 of 40 bare films that keep their phase. The largest gain was 0.00 J/m², or 0% of their mean surface energy. The records give the forms so found, but a film with no such start may have missed as much."], "members": [{"member": "HfO2", "note": "It keeps its phase only while its symmetry is held.", "r²SCAN+rVV10": 2.286, "r²SCAN": 2.0, "PBEsol": 1.924, "LDA": 2.255, "one-shot HSE06": 1.865, "HSE06": 1.862}, {"member": "ZrO2", "note": "It keeps its phase only while its symmetry is held.", "r²SCAN+rVV10": 2.026, "r²SCAN": 1.767, "PBEsol": 1.651, "LDA": 1.929, "one-shot HSE06": 1.621, "HSE06": 1.621}, {"member": "Hf0.5Zr0.5O2", "note": "It keeps its phase only while its symmetry is held.", "r²SCAN+rVV10": 2.192, "r²SCAN": 1.919, "PBEsol": 1.863, "LDA": 2.19, "one-shot HSE06": 1.809, "HSE06": 1.808}], "agreement": {"margin": 0.02, "all methods": {"on_each_member's_sign": {"agree": 3, "disagree": 0}, "on_each_pair's_order": {"agree": 3, "disagree": 0}}, "r²SCAN against r²SCAN+rVV10": {"on_each_member's_sign": {"agree": 3, "disagree": 0}, "on_each_pair's_order": {"agree": 3, "disagree": 0}, "mean_difference": -0.273, "mean_absolute_difference_as_percent_of_the_mean_size": 12.6, "mean_absolute_difference_in_changes_between_members_as_percent_of_their_mean_size": 10.4}, "PBEsol against r²SCAN+rVV10": {"on_each_member's_sign": {"agree": 3, "disagree": 0}, "on_each_pair's_order": {"agree": 3, "disagree": 0}, "mean_difference": -0.355, "mean_absolute_difference_as_percent_of_the_mean_size": 16.4, "mean_absolute_difference_in_changes_between_members_as_percent_of_their_mean_size": 17.7}, "LDA against r²SCAN+rVV10": {"on_each_member's_sign": {"agree": 3, "disagree": 0}, "on_each_pair's_order": {"agree": 3, "disagree": 0}, "mean_difference": -0.0433, "mean_absolute_difference_as_percent_of_the_mean_size": 2.0, "mean_absolute_difference_in_changes_between_members_as_percent_of_their_mean_size": 36.5}, "one-shot HSE06 against r²SCAN+rVV10": {"on_each_member's_sign": {"agree": 3, "disagree": 0}, "on_each_pair's_order": {"agree": 3, "disagree": 0}, "mean_difference": -0.403, "mean_absolute_difference_as_percent_of_the_mean_size": 18.6, "mean_absolute_difference_in_changes_between_members_as_percent_of_their_mean_size": 14.6}, "HSE06 against r²SCAN+rVV10": {"on_each_member's_sign": {"agree": 3, "disagree": 0}, "on_each_pair's_order": {"agree": 3, "disagree": 0}, "mean_difference": -0.404, "mean_absolute_difference_as_percent_of_the_mean_size": 18.7, "mean_absolute_difference_in_changes_between_members_as_percent_of_their_mean_size": 15.4}}}, {"quantity": "the film's energy over the compound's usual crystal, in meV per cation", "methods_and_checks": ["Single points, in VASP unless another code is named, on r²SCAN+rVV10 structures that the learned potential PET-MAD searched, at 0 K with static nuclei. One-shot HSE06 is HSE06's energy and levels on r²SCAN+rVV10's orbitals, without self-consistency. r²SCAN+rVV10's bare surface energies, as means over Wulff shapes, against 17 measured on oxides, nearly all by calorimetry on powders: 28% off on average (our mark is 25%), and 7 are too large in size; the changes between them are 79% off (mark 50%), and 37 of 49 go the right way. This missed our marks. The measurements disagree too: monoclinic ZrO2 has 3.45 J/m² by its heat of solution (Radha et al., 2009), and 1.93 by that of adsorbing water (Drazin and Castro, 2015). r²SCAN+rVV10's shifts of the outer atoms, against 18 from diffraction on TiO2, Al2O3, MgO and ZnO: 64% off on average (our mark is 40%), and 12 are too large in size; 16 of 18 have the right sign. This missed our marks. A search with twice the effort, from another seed, found a lower form, by over 0.02 J/m², in 0 of 40 bare films that keep their phase. The largest gain was 0.00 J/m², or 0% of their mean surface energy. The records give the forms so found, but a film with no such start may have missed as much."], "members": [{"member": "HfO2", "note": "It keeps its phase only while its symmetry is held.", "r²SCAN+rVV10": 746.0, "r²SCAN": 688.4, "PBEsol": 655.2, "LDA": 724.5, "one-shot HSE06": 660.0, "HSE06": 658.3}, {"member": "ZrO2", "note": "It keeps its phase only while its symmetry is held.", "r²SCAN+rVV10": 618.5, "r²SCAN": 566.0, "PBEsol": 533.1, "LDA": 585.6, "one-shot HSE06": 542.7, "HSE06": 541.4}, {"member": "Hf0.5Zr0.5O2", "note": "It keeps its phase only while its symmetry is held.", "r²SCAN+rVV10": 693.0, "r²SCAN": 637.7, "PBEsol": 614.8, "LDA": 682.3, "one-shot HSE06": 619.6, "HSE06": 618.0}], "agreement": {"margin": 3.0, "all methods": {"on_each_member's_sign": {"agree": 3, "disagree": 0}, "on_each_pair's_order": {"agree": 3, "disagree": 0}}, "r²SCAN against r²SCAN+rVV10": {"on_each_member's_sign": {"agree": 3, "disagree": 0}, "on_each_pair's_order": {"agree": 3, "disagree": 0}, "mean_difference": -55.1, "mean_absolute_difference_as_percent_of_the_mean_size": 8.0, "mean_absolute_difference_in_changes_between_members_as_percent_of_their_mean_size": 4.0}, "PBEsol against r²SCAN+rVV10": {"on_each_member's_sign": {"agree": 3, "disagree": 0}, "on_each_pair's_order": {"agree": 3, "disagree": 0}, "mean_difference": -84.8, "mean_absolute_difference_as_percent_of_the_mean_size": 12.4, "mean_absolute_difference_in_changes_between_members_as_percent_of_their_mean_size": 9.9}, "LDA against r²SCAN+rVV10": {"on_each_member's_sign": {"agree": 3, "disagree": 0}, "on_each_pair's_order": {"agree": 3, "disagree": 0}, "mean_difference": -21.7, "mean_absolute_difference_as_percent_of_the_mean_size": 3.2, "mean_absolute_difference_in_changes_between_members_as_percent_of_their_mean_size": 17.4}, "one-shot HSE06 against r²SCAN+rVV10": {"on_each_member's_sign": {"agree": 3, "disagree": 0}, "on_each_pair's_order": {"agree": 3, "disagree": 0}, "mean_difference": -78.4, "mean_absolute_difference_as_percent_of_the_mean_size": 11.4, "mean_absolute_difference_in_changes_between_members_as_percent_of_their_mean_size": 9.9}, "HSE06 against r²SCAN+rVV10": {"on_each_member's_sign": {"agree": 3, "disagree": 0}, "on_each_pair's_order": {"agree": 3, "disagree": 0}, "mean_difference": -79.9, "mean_absolute_difference_as_percent_of_the_mean_size": 11.7, "mean_absolute_difference_in_changes_between_members_as_percent_of_their_mean_size": 10.0}}}, {"quantity": "the film's gap, in eV", "methods_and_checks": ["Single points, in VASP unless another code is named, on r²SCAN+rVV10 structures that the learned potential PET-MAD searched, at 0 K with static nuclei. One-shot HSE06 is HSE06's energy and levels on r²SCAN+rVV10's orbitals, without self-consistency. The crystals' ionisation energies in HSE06, one-shot or self-consistent, against 9 from photoemission on oxides and GaN: 7% off on average (our mark is 10%), and 3 are too large in size; the changes between them are 71% off (mark 50%), and 24 of 27 go the right way. This missed our marks. A search with twice the effort, from another seed, found a lower form, by over 0.02 J/m², in 0 of 40 bare films that keep their phase. The largest gain was 0.00 J/m², or 0% of their mean surface energy. The records give the forms so found, but a film with no such start may have missed as much. One-shot gaps are wider than self-consistent ones by 10% in TiO2, 32% in CeO2, and within 5% of them in our other compounds that had both."], "members": [{"member": "HfO2", "note": "It keeps its phase only while its symmetry is held.", "r²SCAN+rVV10": 3.91, "one-shot HSE06": 5.18, "HSE06": 5.06}, {"member": "ZrO2", "note": "It keeps its phase only while its symmetry is held.", "r²SCAN+rVV10": 3.94, "one-shot HSE06": 5.17, "HSE06": 5.04}, {"member": "Hf0.5Zr0.5O2", "note": "It keeps its phase only while its symmetry is held.", "r²SCAN+rVV10": 3.78, "one-shot HSE06": 5.02, "HSE06": 4.9}], "agreement": {"margin": 0.05, "all methods": {"on_each_member's_sign": {"agree": 3, "disagree": 0}, "on_each_pair's_order": {"agree": 2, "disagree": 0, "too_close_to_tell": 1}}, "one-shot HSE06 against r²SCAN+rVV10": {"on_each_member's_sign": {"agree": 3, "disagree": 0}, "on_each_pair's_order": {"agree": 2, "disagree": 0, "too_close_to_tell": 1}, "mean_difference": 1.25, "mean_absolute_difference_as_percent_of_the_mean_size": 32.2, "mean_absolute_difference_in_changes_between_members_as_percent_of_their_mean_size": 25.0}, "HSE06 against r²SCAN+rVV10": {"on_each_member's_sign": {"agree": 3, "disagree": 0}, "on_each_pair's_order": {"agree": 2, "disagree": 0, "too_close_to_tell": 1}, "mean_difference": 1.12, "mean_absolute_difference_as_percent_of_the_mean_size": 29.0, "mean_absolute_difference_in_changes_between_members_as_percent_of_their_mean_size": 31.2}}}, {"quantity": "the crystal's ionisation energy through the film's faces, as their mean, in eV", "methods_and_checks": ["Single points, in VASP unless another code is named, on r²SCAN+rVV10 structures that the learned potential PET-MAD searched, at 0 K with static nuclei. One-shot HSE06 is HSE06's energy and levels on r²SCAN+rVV10's orbitals, without self-consistency. The crystals' ionisation energies in HSE06, one-shot or self-consistent, against 9 from photoemission on oxides and GaN: 7% off on average (our mark is 10%), and 3 are too large in size; the changes between them are 71% off (mark 50%), and 24 of 27 go the right way. This missed our marks. A search with twice the effort, from another seed, found a lower form, by over 0.02 J/m², in 0 of 40 bare films that keep their phase. The largest gain was 0.00 J/m², or 0% of their mean surface energy. The records give the forms so found, but a film with no such start may have missed as much. One-shot gaps are wider than self-consistent ones by 10% in TiO2, 32% in CeO2, and within 5% of them in our other compounds that had both."], "members": [{"member": "HfO2", "note": "It keeps its phase only while its symmetry is held.", "r²SCAN+rVV10": 8.3, "one-shot HSE06": 9.02, "HSE06": 9.04}, {"member": "ZrO2", "note": "It keeps its phase only while its symmetry is held.", "r²SCAN+rVV10": 8.49, "one-shot HSE06": 9.21, "HSE06": 9.24}, {"member": "Hf0.5Zr0.5O2", "note": "It keeps its phase only while its symmetry is held.", "r²SCAN+rVV10": 8.17, "one-shot HSE06": 8.88, "HSE06": 8.89}], "agreement": {"margin": 0.05, "all methods": {"on_each_member's_sign": {"agree": 3, "disagree": 0}, "on_each_pair's_order": {"agree": 3, "disagree": 0}}, "one-shot HSE06 against r²SCAN+rVV10": {"on_each_member's_sign": {"agree": 3, "disagree": 0}, "on_each_pair's_order": {"agree": 3, "disagree": 0}, "mean_difference": 0.717, "mean_absolute_difference_as_percent_of_the_mean_size": 8.6, "mean_absolute_difference_in_changes_between_members_as_percent_of_their_mean_size": 3.1}, "HSE06 against r²SCAN+rVV10": {"on_each_member's_sign": {"agree": 3, "disagree": 0}, "on_each_pair's_order": {"agree": 3, "disagree": 0}, "mean_difference": 0.737, "mean_absolute_difference_as_percent_of_the_mean_size": 8.9, "mean_absolute_difference_in_changes_between_members_as_percent_of_their_mean_size": 9.4}}}, {"quantity": "the mean surface stress, in N/m", "methods_and_checks": ["Single points, in VASP unless another code is named, on r²SCAN+rVV10 structures that the learned potential PET-MAD searched, at 0 K with static nuclei. One-shot HSE06 is HSE06's energy and levels on r²SCAN+rVV10's orbitals, without self-consistency. It hasn't been checked against measurements. A search with twice the effort, from another seed, found a lower form, by over 0.02 J/m², in 0 of 40 bare films that keep their phase. The largest gain was 0.00 J/m², or 0% of their mean surface energy. The records give the forms so found, but a film with no such start may have missed as much."], "members": [{"member": "HfO2", "note": "It keeps its phase only while its symmetry is held.", "r²SCAN+rVV10": 5.56}, {"member": "ZrO2", "note": "It keeps its phase only while its symmetry is held.", "r²SCAN+rVV10": 0.01}, {"member": "Hf0.5Zr0.5O2", "note": "It keeps its phase only while its symmetry is held.", "r²SCAN+rVV10": 5.23}]}]}